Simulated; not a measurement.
{"material": "amorphous Al₀.₉Sr₀.₁O₀.₈₈N₀.₃₈ on GaN", "family": "amorphous insulators on GaN and silicon carbide", "design": {"channel": "GaN", "host": "Al", "guest": "Sr", "share": 0.1, "nitrogen": 0.3}, "what": "one periodic stack of amorphous Al₀.₉Sr₀.₁O₀.₈₈N₀.₃₈ and GaN(0001), with two interfaces", "formula": "Al53Ga120Sr6H18N145O57", "method": "Quenched from the melt with the learned potential PET-MAD, and partly relaxed in r²SCAN with the channel's inner planes held. The barriers use this stack's line-up, HSE06 edges for the channel, and dielectric-dependent PBE0 edges for the vibrating glass. The channel is two mirrored halves, whose backs are capped with hydrogen and face each other across a gap.", "check_against_measurements": {"summary": "Barriers for holes were compared with 18 photoemission values from three groups, mostly of simple oxides on GaN. A change of insulator within one group's values was 0.63 eV off, against 1.03 eV for predicting no change, but among the metal oxides alone it was hardly better than predicting no change. Barriers for electrons failed the same check (1.6 eV off, no better than no change), and oxynitrides, the interface's own dipole and the other properties are unchecked.", "properties": {"barrier for holes": {"bar": "missed, with an error in a change of 0.63 eV, where 0.5 was allowed and predicting no change gives 1.03", "least_change_taken_as_resolved": "0.65 eV"}}, "failed": {"barrier for electrons": "an error in a change of 1.63 eV, against a bar of 0.50 and 1.60 for predicting no change"}}, "known_limit": "Against 12 measured cases on GaN and SiC, ten of this method's conduction edges were within about 0.8 eV, as often high as low. MgO's was about 3 eV too low, and that of an oxide of Al and Ti 1.5 eV too high. So a change in the barrier for electrons between insulators was no better than predicting none.", "caveats": ["By our own rule, a cell is partly crystallised if its cations' strongest Bragg peak is over half a perfect crystal's. Glassy ones have 0.15 to 0.4 of it, and some lie between.", "The hybrid's gaps of these glasses can miss those of real films by about 2 eV either way. Silica's is 9.9 eV against a measured 8.9 (Afanas'ev and Stesmans, 2000), and MgO's barriers on GaN are 2.3 eV for holes and 0.1 for electrons, against a measured 1.2 and 2.8 (Supardan and colleagues, 2019)."], "against_photoemission": "This very pair wasn't compared. In the check's Al₂O₃ on GaN, the insulator's conduction edge over the channel's valence edge is 0.13 eV above the median of 3 series of measurements (whose values span 0.8 eV), and the barrier for holes is within 0.1 eV of the median of 2 series of measurements (whose values span 0.8 eV). Nitrogen moves the valence edge, and this design may miss by another amount.", "quench_ps": 13.8, "partly_crystallised": false, "strongest_bragg_peak_of_the_cations": 0.302, "barriers_ev": {"electrons": 1.482, "holes": 0.437}, "r2scan_gap_at_one_k_point_ev": 1.619, "largest_force_left_ev_angstrom": 0.124, "structure_from_learned_potential": {"lattice_angstrom": [[9.567, 5.524, 0.0], [-9.567, 5.524, 0.0], [0.0, 0.0, 47.427]], "sites_fractional": [["Ga", 0.9991, 0.4938, 0.5922], ["Ga", 0.1691, 0.8319, 0.5942], ["Ga", 0.9953, 0.9913, 0.5933], ["Ga", 0.1663, 0.3297, 0.5898], ["Ga", 0.335, 0.657, 0.5931], ["Ga", 0.3329, 0.1632, 0.5932], ["Ga", 0.5027, 0.4981, 0.5911], ["Ga", 0.6661, 0.832, 0.5879], ["Ga", 0.4981, 0.9972, 0.5908], ["Ga", 0.6649, 0.326, 0.5912], ["Ga", 0.8371, 0.6618, 0.5898], ["Ga", 0.8329, 0.1644, 0.5904], ["N", 0.1692, 0.6618, 0.5791], ["N", 0.3315, 0.9973, 0.5782], ["N", 0.1637, 0.1592, 0.5795], ["N", 0.3365, 0.4967, 0.5778], ["N", 0.4954, 0.8272, 0.5778], ["N", 0.4986, 0.33, 0.5782], ["N", 0.6687, 0.6647, 0.5772], ["N", 0.8356, 0.9996, 0.5775], ["N", 0.665, 0.161, 0.577], ["N", 0.8329, 0.4928, 0.5772], ["N", 0.004, 0.8315, 0.5782], ["N", 0.9988, 0.3291, 0.5773], ["Ga", 0.1671, 0.6664, 0.5377], ["Ga", 0.3323, 0.9994, 0.5372], ["Ga", 0.1663, 0.1648, 0.5375], ["Ga", 0.3343, 0.5006, 0.5366], ["Ga", 0.4983, 0.8323, 0.5366], ["Ga", 0.4996, 0.3326, 0.5371], ["Ga", 0.667, 0.6658, 0.5363], ["Ga", 0.8349, 0.0009, 0.5364], ["Ga", 0.6664, 0.1661, 0.5364], ["Ga", 0.8335, 0.4988, 0.5366], ["Ga", 0.0015, 0.8337, 0.5372], ["Ga", 0.9995, 0.3333, 0.5365], ["N", 0.0, 0.5, 0.5233], ["N", 0.1667, 0.8333, 0.5233], ["N", 0.0, 0.0, 0.5233], ["N", 0.1667, 0.3333, 0.5233], ["N", 0.3333, 0.6667, 0.5233], ["N", 0.3333, 0.1667, 0.5233], ["N", 0.5, 0.5, 0.5233], ["N", 0.6667, 0.8333, 0.5233], ["N", 0.5, 0.0, 0.5233], ["N", 0.6667, 0.3333, 0.5233], ["N", 0.8333, 0.6667, 0.5233], ["N", 0.8333, 0.1667, 0.5233], ["Ga", 0.0, 0.5, 0.4821], ["Ga", 0.1667, 0.8333, 0.4821], ["Ga", 0.0, 0.0, 0.4821], ["Ga", 0.1667, 0.3333, 0.4821], ["Ga", 0.3333, 0.6667, 0.4821], ["Ga", 0.3333, 0.1667, 0.4821], ["Ga", 0.5, 0.5, 0.4821], ["Ga", 0.6667, 0.8333, 0.4821], ["Ga", 0.5, 0.0, 0.4821], ["Ga", 0.6667, 0.3333, 0.4821], ["Ga", 0.8333, 0.6667, 0.4821], ["Ga", 0.8333, 0.1667, 0.4821], ["N", 0.1667, 0.6667, 0.4686], ["N", 0.3333, 1.0, 0.4686], ["N", 0.1667, 0.1667, 0.4686], ["N", 0.3333, 0.5, 0.4686], ["N", 0.5, 0.8333, 0.4686], ["N", 0.5, 0.3333, 0.4686], ["N", 0.6667, 0.6667, 0.4686], ["N", 0.8333, 1.0, 0.4686], ["N", 0.6667, 0.1667, 0.4686], ["N", 0.8333, 0.5, 0.4686], ["N", 0.0, 0.8333, 0.4686], ["N", 1.0, 0.3333, 0.4686], ["Ga", 0.1667, 0.6667, 0.4273], ["Ga", 0.3333, 1.0, 0.4273], ["Ga", 0.1667, 0.1667, 0.4273], ["Ga", 0.3333, 0.5, 0.4273], ["Ga", 0.5, 0.8333, 0.4273], ["Ga", 0.5, 0.3333, 0.4273], ["Ga", 0.6667, 0.6667, 0.4273], ["Ga", 0.8333, 1.0, 0.4273], ["Ga", 0.6667, 0.1667, 0.4273], ["Ga", 0.8333, 0.5, 0.4273], ["Ga", 0.0, 0.8333, 0.4273], ["Ga", 1.0, 0.3333, 0.4273], ["N", 0.0, 0.5, 0.4138], ["N", 0.1667, 0.8333, 0.4138], ["N", 0.0, 0.0, 0.4138], ["N", 0.1667, 0.3333, 0.4138], ["N", 0.3333, 0.6667, 0.4138], ["N", 0.3333, 0.1667, 0.4138], ["N", 0.5, 0.5, 0.4138], ["N", 0.6667, 0.8333, 0.4138], ["N", 0.5, 0.0, 0.4138], ["N", 0.6667, 0.3333, 0.4138], ["N", 0.8333, 0.6667, 0.4138], ["N", 0.8333, 0.1667, 0.4138], ["Ga", 0.0, 0.5, 0.3725], ["Ga", 0.1667, 0.8333, 0.3725], ["Ga", 0.0, 0.0, 0.3725], ["Ga", 0.1667, 0.3333, 0.3725], ["Ga", 0.3333, 0.6667, 0.3725], ["Ga", 0.3333, 0.1667, 0.3725], ["Ga", 0.5, 0.5, 0.3725], ["Ga", 0.6667, 0.8333, 0.3725], ["Ga", 0.5, 0.0, 0.3725], ["Ga", 0.6667, 0.3333, 0.3725], ["Ga", 0.8333, 0.6667, 0.3725], ["Ga", 0.8333, 0.1667, 0.3725], ["N", 0.1667, 0.6667, 0.3591], ["N", 0.3333, 1.0, 0.3591], ["N", 0.1667, 0.1667, 0.3591], ["N", 0.3333, 0.5, 0.3591], ["N", 0.5, 0.8333, 0.3591], ["N", 0.5, 0.3333, 0.3591], ["N", 0.6667, 0.6667, 0.3591], ["N", 0.8333, 1.0, 0.3591], ["N", 0.6667, 0.1667, 0.3591], ["N", 0.8333, 0.5, 0.3591], ["N", 0.0, 0.8333, 0.3591], ["N", 1.0, 0.3333, 0.3591], ["H", 0.3333, 1.0, 0.3375], ["H", 0.1667, 0.1667, 0.3375], ["H", 0.3333, 0.5, 0.3375], ["H", 0.5, 0.8333, 0.3375], ["H", 0.6667, 0.6667, 0.3375], ["H", 0.6667, 0.1667, 0.3375], ["H", 0.8333, 0.5, 0.3375], ["H", 0.0, 0.8333, 0.3375], ["H", 1.0, 0.3333, 0.3375], ["Ga", 0.0049, 0.5079, 0.0017], ["Ga", 0.1669, 0.8409, 0.999], ["Ga", 0.0006, 0.0002, 1.0], ["Ga", 0.1688, 0.3447, 0.9973], ["Ga", 0.3349, 0.673, 0.0026], ["Ga", 0.3347, 0.1702, 0.9992], ["Ga", 0.5017, 0.5034, 0.999], ["Ga", 0.6656, 0.8365, 0.999], ["Ga", 0.4995, 0.0049, 0.0026], ["Ga", 0.666, 0.334, 0.0015], ["Ga", 0.8352, 0.6673, 0.998], ["Ga", 0.8332, 0.1694, 0.0018], ["N", 0.168, 0.6758, 0.0148], ["N", 0.3317, 0.0033, 0.0143], ["N", 0.1658, 0.1735, 0.0111], ["N", 0.3335, 0.5022, 0.0139], ["N", 0.5047, 0.8399, 0.0147], ["N", 0.5006, 0.3363, 0.0134], ["N", 0.6709, 0.6719, 0.0128], ["N", 0.8347, 0.0026, 0.0131], ["N", 0.6682, 0.1697, 0.0146], ["N", 0.8339, 0.5025, 0.0134], ["N", 0.9991, 0.8343, 0.0132], ["N", 0.0011, 0.3368, 0.0128], ["Ga", 0.1672, 0.6686, 0.0553], ["Ga", 0.3323, 0.9999, 0.055], ["Ga", 0.1668, 0.1682, 0.0537], ["Ga", 0.3334, 0.4996, 0.0547], ["Ga", 0.5013, 0.834, 0.0554], ["Ga", 0.4997, 0.3338, 0.0546], ["Ga", 0.6674, 0.6673, 0.054], ["Ga", 0.8331, 0.9993, 0.0546], ["Ga", 0.6669, 0.1671, 0.0556], ["Ga", 0.8335, 0.501, 0.0547], ["Ga", 0.9998, 0.8328, 0.0544], ["Ga", 0.0012, 0.3341, 0.0546], ["N", 0.0, 0.5, 0.0683], ["N", 0.1667, 0.8333, 0.0683], ["N", 0.0, 0.0, 0.0683], ["N", 0.1667, 0.3333, 0.0683], ["N", 0.3333, 0.6667, 0.0683], ["N", 0.3333, 0.1667, 0.0683], ["N", 0.5, 0.5, 0.0683], ["N", 0.6667, 0.8333, 0.0683], ["N", 0.5, 0.0, 0.0683], ["N", 0.6667, 0.3333, 0.0683], ["N", 0.8333, 0.6667, 0.0683], ["N", 0.8333, 0.1667, 0.0683], ["Ga", 0.0, 0.5, 0.1095], ["Ga", 0.1667, 0.8333, 0.1095], ["Ga", 0.0, 0.0, 0.1095], ["Ga", 0.1667, 0.3333, 0.1095], ["Ga", 0.3333, 0.6667, 0.1095], ["Ga", 0.3333, 0.1667, 0.1095], ["Ga", 0.5, 0.5, 0.1095], ["Ga", 0.6667, 0.8333, 0.1095], ["Ga", 0.5, 0.0, 0.1095], ["Ga", 0.6667, 0.3333, 0.1095], ["Ga", 0.8333, 0.6667, 0.1095], ["Ga", 0.8333, 0.1667, 0.1095], ["N", 0.1667, 0.6667, 0.123], ["N", 0.3333, 1.0, 0.123], ["N", 0.1667, 0.1667, 0.123], ["N", 0.3333, 0.5, 0.123], ["N", 0.5, 0.8333, 0.123], ["N", 0.5, 0.3333, 0.123], ["N", 0.6667, 0.6667, 0.123], ["N", 0.8333, 1.0, 0.123], ["N", 0.6667, 0.1667, 0.123], ["N", 0.8333, 0.5, 0.123], ["N", 0.0, 0.8333, 0.123], ["N", 1.0, 0.3333, 0.123], ["Ga", 0.1667, 0.6667, 0.1643], ["Ga", 0.3333, 1.0, 0.1643], ["Ga", 0.1667, 0.1667, 0.1643], ["Ga", 0.3333, 0.5, 0.1643], ["Ga", 0.5, 0.8333, 0.1643], ["Ga", 0.5, 0.3333, 0.1643], ["Ga", 0.6667, 0.6667, 0.1643], ["Ga", 0.8333, 1.0, 0.1643], ["Ga", 0.6667, 0.1667, 0.1643], ["Ga", 0.8333, 0.5, 0.1643], ["Ga", 0.0, 0.8333, 0.1643], ["Ga", 1.0, 0.3333, 0.1643], ["N", 0.0, 0.5, 0.1778], ["N", 0.1667, 0.8333, 0.1778], ["N", 0.0, 0.0, 0.1778], ["N", 0.1667, 0.3333, 0.1778], ["N", 0.3333, 0.6667, 0.1778], ["N", 0.3333, 0.1667, 0.1778], ["N", 0.5, 0.5, 0.1778], ["N", 0.6667, 0.8333, 0.1778], ["N", 0.5, 0.0, 0.1778], ["N", 0.6667, 0.3333, 0.1778], ["N", 0.8333, 0.6667, 0.1778], ["N", 0.8333, 0.1667, 0.1778], ["Ga", 0.0, 0.5, 0.219], ["Ga", 0.1667, 0.8333, 0.219], ["Ga", 0.0, 0.0, 0.219], ["Ga", 0.1667, 0.3333, 0.219], ["Ga", 0.3333, 0.6667, 0.219], ["Ga", 0.3333, 0.1667, 0.219], ["Ga", 0.5, 0.5, 0.219], ["Ga", 0.6667, 0.8333, 0.219], ["Ga", 0.5, 0.0, 0.219], ["Ga", 0.6667, 0.3333, 0.219], ["Ga", 0.8333, 0.6667, 0.219], ["Ga", 0.8333, 0.1667, 0.219], ["N", 0.1667, 0.6667, 0.2325], ["N", 0.3333, 1.0, 0.2325], ["N", 0.1667, 0.1667, 0.2325], ["N", 0.3333, 0.5, 0.2325], ["N", 0.5, 0.8333, 0.2325], ["N", 0.5, 0.3333, 0.2325], ["N", 0.6667, 0.6667, 0.2325], ["N", 0.8333, 1.0, 0.2325], ["N", 0.6667, 0.1667, 0.2325], ["N", 0.8333, 0.5, 0.2325], ["N", 0.0, 0.8333, 0.2325], ["N", 1.0, 0.3333, 0.2325], ["H", 0.3333, 1.0, 0.254], ["H", 0.1667, 0.1667, 0.254], ["H", 0.3333, 0.5, 0.254], ["H", 0.5, 0.8333, 0.254], ["H", 0.6667, 0.6667, 0.254], ["H", 0.6667, 0.1667, 0.254], ["H", 0.8333, 0.5, 0.254], ["H", 0.0, 0.8333, 0.254], ["H", 1.0, 0.3333, 0.254], ["Al", 0.1538, 0.4899, 0.8023], ["Al", 0.5395, 0.136, 0.8325], ["O", 0.8271, 0.0429, 0.8214], ["O", 0.316, 0.681, 0.8649], ["Al", 0.7294, 0.2168, 0.9411], ["Al", 0.4951, 0.6219, 0.6562], ["O", 0.6628, 0.9312, 0.777], ["Sr", 0.3832, 0.4286, 0.7425], ["O", 0.1376, 0.1503, 0.8204], ["Al", 0.4706, 0.7335, 0.791], ["O", 0.4137, 0.841, 0.7712], ["Al", 0.8374, 0.0069, 0.9473], ["O", 0.9918, 0.9283, 0.7069], ["O", 0.1353, 0.604, 0.916], ["O", 0.1461, 0.9295, 0.8537], ["N", 0.7989, 0.7924, 0.7873], ["Al", 0.3074, 0.6858, 0.9011], ["Al", 0.2391, 0.7871, 0.7759], ["Al", 0.5487, 0.684, 0.8895], ["O", 0.6917, 0.4767, 0.6786], ["Sr", 0.1722, 0.8692, 0.6995], ["N", 0.9933, 0.4828, 0.6331], ["O", 0.857, 0.8546, 0.8565], ["Al", 0.4672, 0.0138, 0.8956], ["Al", 0.6987, 0.5599, 0.8866], ["O", 0.8069, 0.161, 0.6306], ["Al", 0.2116, 0.1127, 0.8487], ["Al", 0.1849, 0.6987, 0.9489], ["O", 0.9222, 0.1468, 0.7077], ["O", 0.0361, 0.5377, 0.9634], ["Sr", 0.4031, 0.3132, 0.9226], ["O", 0.5342, 0.5193, 0.6309], ["O", 0.8242, 0.1532, 0.9613], ["Al", 0.8006, 0.7965, 0.7053], ["Al", 0.1571, 0.478, 0.6463], ["Al", 0.3653, 0.1224, 0.7918], ["Al", 0.6652, 0.674, 0.9477], ["O", 0.3371, 0.1503, 0.9615], ["N", 0.7531, 0.4861, 0.7851], ["Sr", 0.1445, 0.1737, 0.6584], ["N", 0.8303, 0.6593, 0.9562], ["Al", 0.8747, 0.2245, 0.8283], ["Al", 0.3403, 0.0075, 0.9444], ["Al", 0.3563, 0.5453, 0.9481], ["Al", 0.3421, 0.8171, 0.6393], ["O", 0.176, 0.1975, 0.8765], ["O", 0.2193, 0.9401, 0.7877], ["O", 0.0226, 0.3978, 0.7354], ["O", 0.0792, 0.3546, 0.9035], ["Al", 0.6114, 0.557, 0.696], ["O", 0.9663, 0.9658, 0.9603], ["N", 0.8386, 0.657, 0.6299], ["Al", 0.7844, 0.4788, 0.9406], ["Al", 0.9703, 0.7893, 0.8632], ["O", 0.2748, 0.796, 0.819], ["O", 0.3071, 0.2187, 0.7722], ["Al", 0.6639, 0.9948, 0.643], ["Al", 0.9775, 0.2713, 0.7631], ["O", 0.9904, 0.652, 0.6806], ["O", 0.5913, 0.3477, 0.7287], ["O", 0.6633, 0.4378, 0.9126], ["Al", 0.722, 0.3118, 0.7948], ["O", 0.9631, 0.9641, 0.6327], ["O", 0.9787, 0.727, 0.8239], ["O", 0.8622, 0.6115, 0.8726], ["N", 0.9832, 0.1037, 0.7649], ["N", 0.3403, 0.6928, 0.9633], ["Al", 0.1571, 0.8548, 0.8215], ["Al", 0.1492, 0.1955, 0.7859], ["O", 0.3805, 0.1577, 0.8308], ["O", 0.3436, 0.1608, 0.6321], ["O", 0.1066, 0.5937, 0.7813], ["O", 0.1805, 0.3955, 0.9574], ["Al", 0.4898, 0.1546, 0.6464], ["N", 0.3881, 0.8573, 0.9178], ["O", 0.8596, 0.2697, 0.7882], ["Al", 0.6808, 0.7545, 0.7554], ["N", 0.7028, 0.6329, 0.7291], ["O", 0.5589, 0.5544, 0.8677], ["N", 0.5432, 0.1396, 0.7915], ["O", 0.1656, 0.7451, 0.74], ["O", 0.1724, 0.3482, 0.6277], ["Sr", 0.9484, 0.4489, 0.8745], ["O", 0.1176, 0.3967, 0.6793], ["Al", 0.0198, 0.1909, 0.8896], ["N", 0.1628, 0.8497, 0.957], ["O", 0.498, 0.009, 0.9629], ["Al", 0.8288, 0.8743, 0.8939], ["Al", 0.7186, 0.8809, 0.8407], ["Al", 0.6776, 0.4925, 0.6418], ["Al", 0.9697, 0.3202, 0.7003], ["Al", 0.6093, 0.2175, 0.7091], ["O", 0.1491, 0.3579, 0.7791], ["O", 0.0446, 0.3896, 0.8309], ["O", 0.6489, 0.1124, 0.911], ["N", 0.7552, 0.8973, 0.7286], ["O", 0.6851, 0.3251, 0.9623], ["N", 0.4969, 0.9899, 0.6317], ["N", 0.6635, 0.8465, 0.9569], ["O", 0.6771, 0.8497, 0.6273], ["Al", 0.0434, 0.5665, 0.7459], ["Al", 0.7228, 0.4938, 0.7471], ["O", 0.3297, 0.5837, 0.8091], ["N", 0.6592, 0.3194, 0.6317], ["N", 0.3446, 0.6492, 0.6389], ["O", 0.5486, 0.8071, 0.8247], ["O", 0.9757, 0.8472, 0.9044], ["Al", 0.5698, 0.0154, 0.7665], ["Al", 0.8217, 0.3199, 0.6463], ["Sr", 0.3002, 0.4546, 0.8551], ["O", 0.4759, 0.1416, 0.6831], ["N", 0.6357, 0.1018, 0.7326], ["N", 0.3923, 0.5845, 0.9104], ["Al", 0.8068, 0.8051, 0.6421], ["Al", 0.054, 0.4293, 0.9345], ["Al", 0.492, 0.8519, 0.9479], ["O", 0.5059, 0.6452, 0.7647], ["O", 0.383, 0.0946, 0.9109], ["Al", 0.0026, 0.656, 0.6435], ["O", 0.6559, 0.9775, 0.6781], ["N", 0.6934, 0.7225, 0.673], ["O", 0.7294, 0.2702, 0.8324], ["N", 0.175, 0.8058, 0.6345], ["Al", 0.4133, 0.8252, 0.8431], ["O", 0.8687, 0.3794, 0.9262], ["O", 0.8743, 0.1857, 0.8666], ["Al", 0.7129, 0.0209, 0.7118], ["Al", 0.9933, 0.8315, 0.9421], ["Al", 0.9415, 0.0271, 0.7295], ["O", 0.8833, 0.529, 0.7308], ["Al", 0.8371, 0.6626, 0.7999], ["N", 0.8158, 0.3232, 0.6859], ["Al", 0.8493, 0.4993, 0.6941], ["Al", 0.7337, 0.0516, 0.8878], ["N", 0.8782, 0.0451, 0.9101], ["N", 0.5019, 0.5221, 0.9598], ["Al", 0.8319, 0.9728, 0.7875], ["N", 0.6559, 0.8676, 0.8779], ["O", 0.7012, 0.7007, 0.9099], ["O", 0.4396, 0.5094, 0.6873], ["N", 0.5035, 0.0045, 0.8585]]}, "structure_after_r2scan": {"lattice_angstrom": [[9.567, 5.524, 0.0], [-9.567, 5.524, 0.0], [0.0, 0.0, 47.427]], "sites_fractional": [["Ga", 0.9999, 0.4944, 0.5926], ["Ga", 0.1704, 0.8324, 0.5942], ["Ga", 0.9962, 0.9924, 0.5934], ["Ga", 0.1672, 0.3304, 0.5897], ["Ga", 0.3349, 0.6569, 0.5933], ["Ga", 0.3347, 0.164, 0.592], ["Ga", 0.5033, 0.4985, 0.5914], ["Ga", 0.6679, 0.8345, 0.588], ["Ga", 0.4995, 0.9975, 0.5913], ["Ga", 0.6662, 0.3281, 0.5914], ["Ga", 0.8389, 0.6641, 0.5904], ["Ga", 0.834, 0.1655, 0.5904], ["N", 0.1697, 0.6619, 0.5792], ["N", 0.3334, 0.9972, 0.5781], ["N", 0.1647, 0.1601, 0.5793], ["N", 0.3376, 0.4977, 0.5779], ["N", 0.4957, 0.8273, 0.5781], ["N", 0.5004, 0.3318, 0.5779], ["N", 0.6697, 0.6662, 0.5776], ["N", 0.8377, 0.0018, 0.5771], ["N", 0.6657, 0.1621, 0.5772], ["N", 0.8344, 0.4948, 0.5775], ["N", 0.0054, 0.8329, 0.5783], ["N", 0.9999, 0.3303, 0.5774], ["Ga", 0.1671, 0.6663, 0.5378], ["Ga", 0.3327, 0.9991, 0.5372], ["Ga", 0.1661, 0.1648, 0.5375], ["Ga", 0.3345, 0.5008, 0.5367], ["Ga", 0.4982, 0.8323, 0.5367], ["Ga", 0.5, 0.3331, 0.537], ["Ga", 0.6672, 0.666, 0.5366], ["Ga", 0.8352, 0.0013, 0.5364], ["Ga", 0.6662, 0.1662, 0.5365], ["Ga", 0.8337, 0.4991, 0.5368], ["Ga", 0.0016, 0.8339, 0.5373], ["Ga", 0.9995, 0.3335, 0.5366], ["N", 0.0, 0.5, 0.5233], ["N", 0.1667, 0.8333, 0.5233], ["N", 0.0, 0.0, 0.5233], ["N", 0.1667, 0.3333, 0.5233], ["N", 0.3333, 0.6667, 0.5233], ["N", 0.3333, 0.1667, 0.5233], ["N", 0.5, 0.5, 0.5233], ["N", 0.6667, 0.8333, 0.5233], ["N", 0.5, 0.0, 0.5233], ["N", 0.6667, 0.3333, 0.5233], ["N", 0.8333, 0.6667, 0.5233], ["N", 0.8333, 0.1667, 0.5233], ["Ga", 0.0, 0.5, 0.4821], ["Ga", 0.1667, 0.8333, 0.4821], ["Ga", 0.0, 0.0, 0.4821], ["Ga", 0.1667, 0.3333, 0.4821], ["Ga", 0.3333, 0.6667, 0.4821], ["Ga", 0.3333, 0.1667, 0.4821], ["Ga", 0.5, 0.5, 0.4821], ["Ga", 0.6667, 0.8333, 0.4821], ["Ga", 0.5, 0.0, 0.4821], ["Ga", 0.6667, 0.3333, 0.4821], ["Ga", 0.8333, 0.6667, 0.4821], ["Ga", 0.8333, 0.1667, 0.4821], ["N", 0.1667, 0.6667, 0.4686], ["N", 0.3333, 1.0, 0.4686], ["N", 0.1667, 0.1667, 0.4686], ["N", 0.3333, 0.5, 0.4686], ["N", 0.5, 0.8333, 0.4686], ["N", 0.5, 0.3333, 0.4686], ["N", 0.6667, 0.6667, 0.4686], ["N", 0.8333, 1.0, 0.4686], ["N", 0.6667, 0.1667, 0.4686], ["N", 0.8333, 0.5, 0.4686], ["N", 0.0, 0.8333, 0.4686], ["N", 1.0, 0.3333, 0.4686], ["Ga", 0.1667, 0.6667, 0.4273], ["Ga", 0.3333, 1.0, 0.4273], ["Ga", 0.1667, 0.1667, 0.4273], ["Ga", 0.3333, 0.5, 0.4273], ["Ga", 0.5, 0.8333, 0.4273], ["Ga", 0.5, 0.3333, 0.4273], ["Ga", 0.6667, 0.6667, 0.4273], ["Ga", 0.8333, 1.0, 0.4273], ["Ga", 0.6667, 0.1667, 0.4273], ["Ga", 0.8333, 0.5, 0.4273], ["Ga", 0.0, 0.8333, 0.4273], ["Ga", 1.0, 0.3333, 0.4273], ["N", 0.0, 0.5, 0.4138], ["N", 0.1667, 0.8333, 0.4138], ["N", 0.0, 0.0, 0.4138], ["N", 0.1667, 0.3333, 0.4138], ["N", 0.3333, 0.6667, 0.4138], ["N", 0.3333, 0.1667, 0.4138], ["N", 0.5, 0.5, 0.4138], ["N", 0.6667, 0.8333, 0.4138], ["N", 0.5, 0.0, 0.4138], ["N", 0.6667, 0.3333, 0.4138], ["N", 0.8333, 0.6667, 0.4138], ["N", 0.8333, 0.1667, 0.4138], ["Ga", 0.0, 0.5, 0.3725], ["Ga", 0.1667, 0.8333, 0.3725], ["Ga", 0.0, 0.0, 0.3725], ["Ga", 0.1667, 0.3333, 0.3725], ["Ga", 0.3333, 0.6667, 0.3725], ["Ga", 0.3333, 0.1667, 0.3725], ["Ga", 0.5, 0.5, 0.3725], ["Ga", 0.6667, 0.8333, 0.3725], ["Ga", 0.5, 0.0, 0.3725], ["Ga", 0.6667, 0.3333, 0.3725], ["Ga", 0.8333, 0.6667, 0.3725], ["Ga", 0.8333, 0.1667, 0.3725], ["N", 0.1667, 0.6667, 0.3591], ["N", 0.3333, 1.0, 0.3591], ["N", 0.1667, 0.1667, 0.3591], ["N", 0.3333, 0.5, 0.3591], ["N", 0.5, 0.8333, 0.3591], ["N", 0.5, 0.3333, 0.3591], ["N", 0.6667, 0.6667, 0.3591], ["N", 0.8333, 1.0, 0.3591], ["N", 0.6667, 0.1667, 0.3591], ["N", 0.8333, 0.5, 0.3591], ["N", 0.0, 0.8333, 0.3591], ["N", 1.0, 0.3333, 0.3591], ["H", 0.3333, 1.0, 0.3375], ["H", 0.1667, 0.1667, 0.3375], ["H", 0.3333, 0.5, 0.3375], ["H", 0.5, 0.8333, 0.3375], ["H", 0.6667, 0.6667, 0.3375], ["H", 0.6667, 0.1667, 0.3375], ["H", 0.8333, 0.5, 0.3375], ["H", 0.0, 0.8333, 0.3375], ["H", 1.0, 0.3333, 0.3375], ["Ga", 0.0024, 0.5066, 0.002], ["Ga", 0.1643, 0.8399, 0.9991], ["Ga", 0.9984, 0.9991, 0.0], ["Ga", 0.1666, 0.3437, 0.9973], ["Ga", 0.3325, 0.6718, 0.0026], ["Ga", 0.3327, 0.1688, 0.999], ["Ga", 0.4979, 0.5019, 0.9989], ["Ga", 0.6629, 0.8355, 0.999], ["Ga", 0.497, 0.0036, 0.0025], ["Ga", 0.6637, 0.3328, 0.0016], ["Ga", 0.8323, 0.6654, 0.9981], ["Ga", 0.8309, 0.1687, 0.0018], ["N", 0.1659, 0.6749, 0.0149], ["N", 0.3298, 0.0022, 0.0144], ["N", 0.1639, 0.1723, 0.0112], ["N", 0.3309, 0.5012, 0.0141], ["N", 0.5025, 0.839, 0.0148], ["N", 0.4984, 0.3353, 0.0134], ["N", 0.6682, 0.6706, 0.0128], ["N", 0.8325, 0.0019, 0.0131], ["N", 0.6659, 0.1684, 0.0146], ["N", 0.8316, 0.5011, 0.0136], ["N", 0.9965, 0.8332, 0.0133], ["N", 0.9989, 0.3356, 0.013], ["Ga", 0.167, 0.6687, 0.0553], ["Ga", 0.332, 0.9998, 0.055], ["Ga", 0.1666, 0.1681, 0.0536], ["Ga", 0.333, 0.4994, 0.0547], ["Ga", 0.501, 0.834, 0.0553], ["Ga", 0.4993, 0.3337, 0.0545], ["Ga", 0.6671, 0.6672, 0.054], ["Ga", 0.8329, 0.9993, 0.0546], ["Ga", 0.6665, 0.1669, 0.0555], ["Ga", 0.8331, 0.5009, 0.0547], ["Ga", 0.9994, 0.8325, 0.0544], ["Ga", 0.001, 0.3338, 0.0546], ["N", 0.0, 0.5, 0.0683], ["N", 0.1667, 0.8333, 0.0683], ["N", 0.0, 0.0, 0.0683], ["N", 0.1667, 0.3333, 0.0683], ["N", 0.3333, 0.6667, 0.0683], ["N", 0.3333, 0.1667, 0.0683], ["N", 0.5, 0.5, 0.0683], ["N", 0.6667, 0.8333, 0.0683], ["N", 0.5, 0.0, 0.0683], ["N", 0.6667, 0.3333, 0.0683], ["N", 0.8333, 0.6667, 0.0683], ["N", 0.8333, 0.1667, 0.0683], ["Ga", 0.0, 0.5, 0.1095], ["Ga", 0.1667, 0.8333, 0.1095], ["Ga", 0.0, 0.0, 0.1095], ["Ga", 0.1667, 0.3333, 0.1095], ["Ga", 0.3333, 0.6667, 0.1095], ["Ga", 0.3333, 0.1667, 0.1095], ["Ga", 0.5, 0.5, 0.1095], ["Ga", 0.6667, 0.8333, 0.1095], ["Ga", 0.5, 0.0, 0.1095], ["Ga", 0.6667, 0.3333, 0.1095], ["Ga", 0.8333, 0.6667, 0.1095], ["Ga", 0.8333, 0.1667, 0.1095], ["N", 0.1667, 0.6667, 0.123], ["N", 0.3333, 1.0, 0.123], ["N", 0.1667, 0.1667, 0.123], ["N", 0.3333, 0.5, 0.123], ["N", 0.5, 0.8333, 0.123], ["N", 0.5, 0.3333, 0.123], ["N", 0.6667, 0.6667, 0.123], ["N", 0.8333, 1.0, 0.123], ["N", 0.6667, 0.1667, 0.123], ["N", 0.8333, 0.5, 0.123], ["N", 0.0, 0.8333, 0.123], ["N", 1.0, 0.3333, 0.123], ["Ga", 0.1667, 0.6667, 0.1643], ["Ga", 0.3333, 1.0, 0.1643], ["Ga", 0.1667, 0.1667, 0.1643], ["Ga", 0.3333, 0.5, 0.1643], ["Ga", 0.5, 0.8333, 0.1643], ["Ga", 0.5, 0.3333, 0.1643], ["Ga", 0.6667, 0.6667, 0.1643], ["Ga", 0.8333, 1.0, 0.1643], ["Ga", 0.6667, 0.1667, 0.1643], ["Ga", 0.8333, 0.5, 0.1643], ["Ga", 0.0, 0.8333, 0.1643], ["Ga", 1.0, 0.3333, 0.1643], ["N", 0.0, 0.5, 0.1778], ["N", 0.1667, 0.8333, 0.1778], ["N", 0.0, 0.0, 0.1778], ["N", 0.1667, 0.3333, 0.1778], ["N", 0.3333, 0.6667, 0.1778], ["N", 0.3333, 0.1667, 0.1778], ["N", 0.5, 0.5, 0.1778], ["N", 0.6667, 0.8333, 0.1778], ["N", 0.5, 0.0, 0.1778], ["N", 0.6667, 0.3333, 0.1778], ["N", 0.8333, 0.6667, 0.1778], ["N", 0.8333, 0.1667, 0.1778], ["Ga", 0.0, 0.5, 0.219], ["Ga", 0.1667, 0.8333, 0.219], ["Ga", 0.0, 0.0, 0.219], ["Ga", 0.1667, 0.3333, 0.219], ["Ga", 0.3333, 0.6667, 0.219], ["Ga", 0.3333, 0.1667, 0.219], ["Ga", 0.5, 0.5, 0.219], ["Ga", 0.6667, 0.8333, 0.219], ["Ga", 0.5, 0.0, 0.219], ["Ga", 0.6667, 0.3333, 0.219], ["Ga", 0.8333, 0.6667, 0.219], ["Ga", 0.8333, 0.1667, 0.219], ["N", 0.1667, 0.6667, 0.2325], ["N", 0.3333, 1.0, 0.2325], ["N", 0.1667, 0.1667, 0.2325], ["N", 0.3333, 0.5, 0.2325], ["N", 0.5, 0.8333, 0.2325], ["N", 0.5, 0.3333, 0.2325], ["N", 0.6667, 0.6667, 0.2325], ["N", 0.8333, 1.0, 0.2325], ["N", 0.6667, 0.1667, 0.2325], ["N", 0.8333, 0.5, 0.2325], ["N", 0.0, 0.8333, 0.2325], ["N", 1.0, 0.3333, 0.2325], ["H", 0.3333, 1.0, 0.254], ["H", 0.1667, 0.1667, 0.254], ["H", 0.3333, 0.5, 0.254], ["H", 0.5, 0.8333, 0.254], ["H", 0.6667, 0.6667, 0.254], ["H", 0.6667, 0.1667, 0.254], ["H", 0.8333, 0.5, 0.254], ["H", 0.0, 0.8333, 0.254], ["H", 1.0, 0.3333, 0.254], ["Al", 0.133, 0.4783, 0.8012], ["Al", 0.5251, 0.1294, 0.8323], ["O", 0.8078, 0.0314, 0.823], ["O", 0.2868, 0.6713, 0.8647], ["Al", 0.7245, 0.2148, 0.9409], ["Al", 0.494, 0.6088, 0.6589], ["O", 0.6434, 0.928, 0.7787], ["Sr", 0.3316, 0.4354, 0.7438], ["O", 0.133, 0.1618, 0.8224], ["Al", 0.4574, 0.7324, 0.7913], ["O", 0.3956, 0.836, 0.7721], ["Al", 0.8334, 0.0047, 0.9476], ["O", 0.9672, 0.9185, 0.7072], ["O", 0.1291, 0.6017, 0.9167], ["O", 0.1305, 0.9292, 0.8538], ["N", 0.7721, 0.778, 0.7887], ["Al", 0.2985, 0.6829, 0.9009], ["Al", 0.2221, 0.7837, 0.7774], ["Al", 0.5432, 0.6801, 0.8903], ["O", 0.6998, 0.487, 0.6786], ["Sr", 0.1582, 0.8701, 0.7016], ["N", 0.9937, 0.4827, 0.6337], ["O", 0.8386, 0.8426, 0.8572], ["Al", 0.4599, 0.0095, 0.8951], ["Al", 0.6909, 0.5544, 0.8868], ["O", 0.8078, 0.1663, 0.6301], ["Al", 0.2049, 0.114, 0.8495], ["Al", 0.1805, 0.6964, 0.9492], ["O", 0.9062, 0.1585, 0.7202], ["O", 0.0327, 0.5347, 0.9639], ["Sr", 0.3885, 0.3053, 0.9217], ["O", 0.5305, 0.514, 0.6311], ["O", 0.8201, 0.1515, 0.9614], ["Al", 0.7672, 0.78, 0.7048], ["Al", 0.1544, 0.472, 0.6473], ["Al", 0.3522, 0.1242, 0.7921], ["Al", 0.6595, 0.6703, 0.948], ["O", 0.3337, 0.1465, 0.9615], ["N", 0.7396, 0.4775, 0.7857], ["Sr", 0.1612, 0.1759, 0.6572], ["N", 0.8246, 0.6558, 0.9564], ["Al", 0.861, 0.2147, 0.8287], ["Al", 0.3362, 0.0034, 0.9439], ["Al", 0.3503, 0.5427, 0.9478], ["Al", 0.3429, 0.8156, 0.6403], ["O", 0.1749, 0.1993, 0.878], ["O", 0.2037, 0.9414, 0.7883], ["O", 0.0283, 0.4102, 0.7348], ["O", 0.072, 0.3521, 0.9042], ["Al", 0.5836, 0.4944, 0.7025], ["O", 0.9617, 0.963, 0.9607], ["N", 0.8421, 0.6618, 0.6306], ["Al", 0.7753, 0.4747, 0.9404], ["Al", 0.9576, 0.7842, 0.8633], ["O", 0.2546, 0.7918, 0.8189], ["O", 0.2932, 0.2203, 0.7724], ["Al", 0.6693, 0.0001, 0.6437], ["Al", 0.9564, 0.2514, 0.7592], ["O", 0.9967, 0.6489, 0.6811], ["O", 0.5844, 0.354, 0.7251], ["O", 0.652, 0.4328, 0.913], ["Al", 0.7102, 0.3019, 0.7944], ["O", 0.9676, 0.9673, 0.6328], ["O", 0.9634, 0.7238, 0.8242], ["O", 0.8553, 0.6062, 0.8734], ["N", 0.9669, 0.0836, 0.7677], ["N", 0.3362, 0.6906, 0.9635], ["Al", 0.1405, 0.8551, 0.8216], ["Al", 0.1325, 0.1881, 0.787], ["O", 0.3702, 0.1574, 0.8313], ["O", 0.346, 0.1613, 0.6307], ["O", 0.0887, 0.5892, 0.7823], ["O", 0.176, 0.393, 0.9577], ["Al", 0.4915, 0.1574, 0.6455], ["N", 0.3806, 0.8544, 0.9181], ["O", 0.8426, 0.2576, 0.7852], ["Al", 0.6626, 0.7398, 0.7558], ["N", 0.6862, 0.6237, 0.7299], ["O", 0.5529, 0.5528, 0.8679], ["N", 0.5271, 0.1359, 0.7915], ["O", 0.1498, 0.7449, 0.7415], ["O", 0.1737, 0.3479, 0.6277], ["Sr", 0.9552, 0.4543, 0.8739], ["O", 0.1044, 0.3738, 0.6791], ["Al", 0.0163, 0.1903, 0.8901], ["N", 0.1578, 0.8471, 0.9573], ["O", 0.4934, 0.0054, 0.9631], ["Al", 0.82, 0.8695, 0.8945], ["Al", 0.6987, 0.8705, 0.8422], ["Al", 0.6792, 0.4992, 0.6424], ["Al", 0.9627, 0.3184, 0.7016], ["Al", 0.6035, 0.2145, 0.7078], ["O", 0.1265, 0.3455, 0.7777], ["O", 0.0276, 0.3796, 0.8299], ["O", 0.6431, 0.1096, 0.9109], ["N", 0.7322, 0.8856, 0.7295], ["O", 0.6809, 0.3218, 0.9626], ["N", 0.4986, 0.9899, 0.6326], ["N", 0.6591, 0.844, 0.957], ["O", 0.6863, 0.8639, 0.6265], ["Al", 0.0316, 0.566, 0.7469], ["Al", 0.7135, 0.4919, 0.7483], ["O", 0.3101, 0.5755, 0.8074], ["N", 0.6608, 0.3241, 0.6319], ["N", 0.343, 0.6455, 0.6414], ["O", 0.5265, 0.7925, 0.8265], ["O", 0.9673, 0.8431, 0.9047], ["Al", 0.5492, 0.0096, 0.7671], ["Al", 0.8213, 0.3215, 0.6466], ["Sr", 0.2975, 0.4552, 0.8529], ["O", 0.4724, 0.1504, 0.6818], ["N", 0.6035, 0.0885, 0.7322], ["N", 0.3846, 0.583, 0.9101], ["Al", 0.8061, 0.8105, 0.6427], ["Al", 0.0466, 0.4271, 0.9348], ["Al", 0.4869, 0.8493, 0.9477], ["O", 0.4864, 0.6427, 0.7642], ["O", 0.3777, 0.0917, 0.9107], ["Al", 0.0053, 0.6574, 0.6439], ["O", 0.6836, 0.0046, 0.6788], ["N", 0.6801, 0.7221, 0.6714], ["O", 0.7172, 0.2585, 0.8318], ["N", 0.1774, 0.8061, 0.6344], ["Al", 0.3897, 0.8163, 0.8431], ["O", 0.862, 0.3785, 0.9261], ["O", 0.87, 0.184, 0.8673], ["Al", 0.6962, 0.0157, 0.7144], ["Al", 0.9883, 0.8286, 0.9422], ["Al", 0.9197, 0.0075, 0.7324], ["O", 0.8716, 0.5248, 0.7314], ["Al", 0.8184, 0.6533, 0.8008], ["N", 0.8104, 0.3217, 0.6866], ["Al", 0.8508, 0.5014, 0.6945], ["Al", 0.7331, 0.0511, 0.8889], ["N", 0.8755, 0.0427, 0.9104], ["N", 0.4954, 0.519, 0.9597], ["Al", 0.8101, 0.9605, 0.7891], ["N", 0.646, 0.8654, 0.8797], ["O", 0.6939, 0.6956, 0.9103], ["O", 0.4308, 0.4826, 0.6884], ["N", 0.4831, 0.9951, 0.8578]]}, "definitions": "The barrier for holes is the channel's valence edge less the insulator's, and that for electrons is the insulator's conduction edge less the channel's. By our own rule, the glass's valence edge passes over one filled level for every 20 anions, which in oxides usually puts it 0.2 to 0.7 eV under the highest, and with nitrogen can put it further. Its conduction edge passes over up to as many empty levels that are spread over fewer than ten atoms.", "run_times": ["r²SCAN and HSE06 on the channel's crystal (4 atoms): 11 s on 16 vCPUs (Intel Xeon).", "melt, quench and vibrations of the glass with PET-MAD, 6 runs (131 atoms): 1,914 to 2,670 s each on 4 vCPUs (AMD EPYC).", "r²SCAN relaxation of the glass in the DFT code, 6 runs (131 atoms): 128 to 364 s each on 16 vCPUs (Intel Xeon).", "levels of the glass in the DFT code, once with HSE06 and twice with dielectric-dependent PBE0, 6 runs (131 atoms): 288 to 457 s each on 16 vCPUs (Intel Xeon).", "melt and quench of the insulator on the channel with PET-MAD, 10 runs (309 atoms): 590 to 2,014 s each on 16 vCPUs (AMD EPYC, Intel Xeon).", "r²SCAN relaxation of the stack in the DFT code, 10 runs (399 atoms): 454 to 1,066 s each on 16 vCPUs (Intel Xeon)."]}